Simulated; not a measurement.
{"formula": "YScSe3", "space_group": "Pnma", "property": "spin–orbit splittings at the band edges", "method": {"name": "r²SCAN with spin–orbit coupling", "program": "dft", "known_error": "In our tests on 11 semiconductors with no atom heavier than tellurium, r²SCAN's split-off energies were typically 5% under the measured ones (in Carrier and Wei, arXiv:cond-mat/0403409), while its gaps are usually too narrow, and its spin splittings have had only one test against measurement (Sakano et al., arXiv:1205.3005)."}, "notes": ["The bands, and so the gap, were made self-consistent with spin–orbit coupling, with no atom moved.", "The crystal has an inversion, which with time reversal keeps every level twofold, so no band's spins are split.", "Coordinates of k are in the reciprocal axes of the conventional cell.", "The remaining notes are on the crystal's structure and ground state.", "The gap in r²SCAN is typically 20 to 30% too narrow, by our tests."], "values": {"r²SCAN_gap_without_the_coupling_eV": 1.67, "r²SCAN_gap_with_the_coupling_eV": 1.58, "valence_top_at": "Γ", "conduction_bottom_at": "zone-boundary point k = (0.5, 0, 0.5)", "valence_split_off_energy_eV": 0.41, "valence_spin_splitting_meV": 0, "valence_spin_splitting_coefficient_α_eV_Å": 0, "conduction_spin_splitting_meV": 0, "conduction_spin_splitting_coefficient_α_eV_Å": 0}, "structure": {"cell": {"a": 7.321, "b": 9.966, "c": 6.662}, "sites": [["Y", "4c", 0.1065, 0.25, 0.4559], ["Sc", "4a", 0, 0, 0], ["Se", "4c", 0.4541, 0.25, 0.6476], ["Se", "8d", 0.1824, 0.5712, 0.6731]], "relaxed_in": "r²SCAN", "starting_structure": "a calculated one from the Alexandria database"}, "ground_state": {"method": "r²SCAN", "program": "dft", "energy_above_hull_meV_per_atom": 22, "magnetic_order": "none"}, "notes_on_the_results": {"notes": ["Without the coupling, the valence edge at Γ has three levels within 191 meV. With it, the second pair of levels there lies 134 meV lower than the first, and the third 499 meV lower. That fits one threefold level which the crystal field has split, with a split-off energy of 409 meV, though the levels' orbitals weren't examined.", "Without the coupling, the conduction edge isn't a threefold level that lies clear of the other bands, so it gets no split-off energy."]}, "run_times": {"this_property": ["r²SCAN+SOC single point with band energies (20 atoms, 24 k-points, with a search for the band edges over many further k-points): 29 s on 16 vCPUs (AMD EPYC)."]}}